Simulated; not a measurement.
{"formula": "Zn4TeSe3", "space_group": "R3m", "property": "refractive index and optical absorption", "method": {"name": "r²SCAN+rVV10 by independent particles, moved to HSE06's gap, without excitons, local fields, phonons or spin–orbit coupling", "program": "dft", "known_error": "In our tests on 54 crystals with direct gaps over 1.2 eV, it missed the refractive index measured below the gap by 3% on average, while Abbe numbers were about a quarter too high, and absorption near the edge was often only half the measured."}, "notes": ["If p, d or f levels of Te form a band edge, spin–orbit coupling mixes them, which can shrink the spread between polarisations.", "The onsets share the error of HSE06's gap. In our tests on 150 semiconductors to which it gave 1 to 4 eV, HSE06 missed the measured gap by 0.3 eV on average, and was up to about 1 eV too narrow in ionic ones.", "The remaining notes are on the crystal's structure and ground state.", "Without spin–orbit coupling, a narrow gap in r²SCAN+rVV10 of a compound of Sb, Te, Hg or Tl can be too wide as well as too narrow.", "With spin–orbit coupling a gap in r²SCAN+rVV10 is usually too narrow, so it needn't be nearer the real one than the gap without."], "caution": "Some of these results are doubtful; see the notes after them.", "values": {"refractive_index_at_long_wavelengths": 2.56, "electronic_permittivity": 6.54, "refractive_index_at_589_nm": 2.75, "refractive_index_at_589_nm_by_polarisation": {"across c": 2.72, "along c": 2.8}, "birefringence_at_long_wavelengths": 0.004, "birefringence_at_589_nm": 0.082, "abbe_number": null, "onset_of_direct_absorption_at_1_per_μm_eV": 2.2, "onset_above_band_gap_eV": 0.68, "onset_of_direct_absorption_at_10_per_μm_eV": 3.58, "direct_absorption_at_589_nm_per_μm": 0.69, "efficiency_of_an_ideal_solar_cell_0.5_μm_thick_by_direct_absorption_percent": 18.7}, "structure": {"cell": {"a": 4.069, "c": 39.845}, "sites": [["Zn", "3a", 0, 0, 0], ["Zn", "3a", 0, 0, 0.2418], ["Zn", "3a", 0, 0, 0.4942], ["Zn", "3a", 0, 0, 0.7469], ["Te", "3a", 0, 0, 0.3076], ["Se", "3a", 0, 0, 0.061], ["Se", "3a", 0, 0, 0.5556], ["Se", "3a", 0, 0, 0.8083]], "relaxed_in": "r²SCAN+rVV10", "starting_structure": "a calculated one from the Alexandria database"}, "ground_state": {"method": "r²SCAN+rVV10", "program": "dft", "energy_above_hull_meV_per_atom": 23, "magnetic_order": "none"}, "notes_on_the_results": {"notes": ["Every transition is moved up by 0.51 eV, which makes the least direct gap 1.52 eV, as in HSE06. That is also its band gap.", "The transition across r²SCAN+rVV10's least direct gap, at Γ, is allowed: its Kane energy 2|p|²/m is 1.4 eV, as a mean over polarisations (2.2 across c and 0.00 along c). That is summed over the 2 transitions within about 0.03 eV of the lowest.", "Direct absorption that is under 1 per μm, but can still matter in a thick piece, begins at the least direct gap of 1.52 eV.", "Some polarisation reaches 1 per μm at 2.20 eV, and at 2.42 eV all of them do, a spread of 0.23 eV. By axis, it is first reached at 2.42 eV across c and 2.20 eV along c.", "Up to 9 eV, the mean ε₂, smoothed, has a peak of 18 at 6.1 eV.", "Light of 589 nm lies above the direct gap, so the index there is the real part of a complex one, which we haven't tested and which can change fast with the wavelength. The mean index rises by 0.1481 from 656 to 486 nm, for an Abbe number of 11.8, which doesn't count, since the crystal absorbs at or near those wavelengths.", "Sunlight (AM1.5G) offers 28.3 mA/cm² above the band gap of 1.52 eV, of which a film 500 nm thick on a mirror, with no reflection at its front, absorbs 16.8. With only the radiative loss of a perfect absorber with that gap, a film's efficiency would be 18.7%.", "Spin–orbit coupling, which is left out, narrows the least direct gap by 0.30 eV, and may move the onsets by as much. The absorption at 589 nm could then be much stronger. A solar cell's efficiency could be far from this one."]}, "run_times": {"this_property": ["HSE06 single point (8 atoms, 100 k-points): 37 s on 16 vCPUs (AMD EPYC).", "r²SCAN+rVV10 single point with independent-particle optics, 2 runs (8 atoms, 98 k-points): 18 s (1 k-point for the optics, 13 empty bands) and 4.3 min (36 empty bands) on 4 vCPUs (AMD EPYC).", "Together these used 28 vCPU-minutes."]}}